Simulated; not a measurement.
{"material": "amorphous Zn₅₂Ge₂₉In₁₉ oxide", "family": "amorphous oxide semiconductors", "design": {"base": "Zn", "second": "In", "second_percent": 19, "third": "Ge", "third_percent": 29, "fourth": null, "fourth_percent": 0}, "nominal_atomic_percent": {"Ge": 12.16, "In": 7.97, "O": 58.07, "Zn": 21.8}, "method": "One cell of this glass, which learned potentials quenched from the melt and DFT then relaxed. One cell's values scatter about the glass's. Springs kept the hot anions from pairing. So fast a quench leaves more disorder than a real glass has, and the composition may really crystallise or unmix. VASP then calculated the cells in r²SCAN+rVV10 at one k-point, without spin. A cell counts as relaxed if no force is over 0.15 eV/Å. A learned potential proposes how the ions follow a strain or a field, and directions in which it slides are pinned. That can leave one cell's modulus a fifth too high. The moduli are Voigt's averages, an upper bound. Neighbours are counted within 1.32 times the cation's usual distance to its three nearest anions, and their means are over the cations. The mean bond length averages each kind of bond's median. The formation energy is from the elements' crystals and molecules, whose runs had their own cutoff and k-meshes, with no correction. The electrons' responses are plain r²SCAN's. The spectrum is of independent electrons on a finer mesh, with the empty bands raised by HSE06's shift. Tauc's line is fitted where α is 30,000 to 200,000 per cm, and no gap is given where it ends well below the cells' lowest transitions. The index is at 633 nm, from ε∞ in a finite field, with that spectrum's dispersion.", "check_against_measurements": {"summary": "Against measurements on dense films and bulk glasses of oxides and oxynitrides, this method's mean error, and its root-mean-square error in a change, were: density 1% low and 5% (45 cases); Young's modulus 18% low and 21% (29 cases); index 1% high and 3% (34 cases); dielectric constant κ 3% low and 37% (76 cases); Tauc gap 13% low and 23% (31 cases, and 1 with no value). Over amorphous materials of all sorts, they were 1% high and 2% for 50 bond lengths, and 1% high and 13% for 53 coordination numbers. No formation energy or thermal conductivity was compared.", "properties": {"density": {"bar": "met", "least_change_taken_as_resolved": "12%"}, "Young's modulus": {"bar": "missed, with an error in a change of 21% (23% among films), against a bar of 11% and 64% for predicting no change", "least_change_taken_as_resolved": "26%"}, "refractive index": {"bar": "missed, with an error in a change of 4.1% among films, against a bar of 3.5% and 19% for predicting no change", "least_change_taken_as_resolved": "7%"}, "dielectric constant κ": {"bar": "missed, with an error in a change of 37% (45% among films), against a bar of 15% and 90% for predicting no change", "least_change_taken_as_resolved": "57%"}, "mean bond length": {"bar": "missed, with an error in a change of 2.7% among films, against a bar of 2% and 22% for predicting no change", "least_change_taken_as_resolved": "4%"}, "mean coordination number": {"bar": "missed, with an error in a change of 13% (15% among films), against a bar of 10% and 69% for predicting no change", "least_change_taken_as_resolved": "17%"}}}, "atoms_in_the_cell": {"Ge": 12, "In": 8, "O": 58, "Zn": 22}, "density_g_per_cm3": 5.671, "youngs_modulus_gpa": 101.657, "mean_coordination": 4.857, "mean_bond_length_angstrom": 1.996, "formation_energy_ev_per_atom": -1.691, "bulk_modulus_gpa": 99.326, "shear_modulus_gpa": 38.233, "failures": [], "structure_from_the_learned_potential": {"cubic_cell_side_angstrom": 10.765, "positions_angstrom": {"Ge": [[9.547, 3.628, 4.134], [9.669, 4.727, 7.13], [5.323, 10.434, 5.57], [3.682, 8.419, 3.612], [10.761, 5.095, 0.44], [4.912, 10.299, 8.701], [2.328, 1.524, 10.204], [1.996, 3.232, 5.111], [0.076, 7.478, 2.276], [4.901, 4.734, 0.191], [8.126, 7.338, 7.466], [2.965, 6.362, 6.046]], "In": [[9.405, 1.868, 10.443], [7.524, 4.479, 9.542], [6.409, 4.7, 2.879], [0.76, 1.868, 7.769], [6.396, 9.222, 2.244], [4.936, 2.813, 5.03], [2.624, 5.152, 2.92], [7.502, 1.511, 7.603]], "O": [[1.092, 1.796, 5.739], [9.8, 6.379, 1.305], [10.639, 9.05, 1.636], [4.679, 6.506, 6.676], [1.009, 6.022, 10.11], [8.148, 3.982, 7.541], [4.445, 8.414, 2.042], [2.569, 2.955, 9.113], [8.149, 1.445, 1.354], [9.493, 4.19, 10.415], [8.266, 8.941, 8.045], [2.45, 6.06, 7.775], [10.307, 7.418, 3.931], [9.541, 1.113, 7.875], [2.709, 1.189, 1.178], [4.487, 5.1, 1.969], [5.983, 4.797, 5.017], [7.014, 6.843, 3.121], [3.723, 6.763, 4.24], [4.417, 10.138, 7.031], [6.577, 0.043, 9.018], [2.209, 9.187, 0.362], [5.977, 2.637, 3.146], [0.492, 3.401, 3.838], [1.148, 4.328, 1.521], [0.652, 2.189, 10.758], [2.016, 5.107, 5.087], [7.431, 8.496, 0.614], [0.332, 3.937, 7.702], [2.238, 9.375, 3.7], [5.415, 0.14, 1.271], [5.203, 8.911, 4.573], [1.749, 6.937, 2.136], [4.106, 0.939, 9.451], [3.057, 3.107, 3.629], [7.746, 7.553, 5.719], [6.691, 5.21, 0.583], [7.006, 10.75, 5.999], [7.542, 2.38, 9.609], [8.886, 2.065, 4.556], [1.534, 0.432, 9.036], [10.14, 9.941, 5.535], [5.842, 2.601, 6.979], [5.375, 4.401, 9.051], [9.54, 10.523, 10.484], [4.602, 0.798, 4.515], [7.905, 10.185, 3.292], [1.966, 7.823, 6.07], [4.609, 8.77, 9.487], [0.206, 0.74, 2.689], [4.908, 2.967, 0.442], [9.543, 4.907, 5.387], [3.303, 3.169, 6.356], [3.888, 6.084, 10.312], [8.575, 4.558, 3.037], [6.925, 6.357, 8.285], [0.207, 8.808, 8.54], [9.675, 6.425, 7.62]], "Zn": [[10.552, 0.859, 4.574], [9.922, 9.978, 7.53], [1.856, 4.703, 8.94], [1.561, 10.216, 2.019], [1.03, 2.384, 1.992], [0.559, 9.722, 10.144], [0.743, 8.694, 4.934], [4.351, 2.777, 8.285], [7.777, 6.756, 1.219], [4.429, 1.849, 2.056], [8.272, 9.511, 5.094], [9.33, 10.561, 1.782], [5.838, 6.857, 5.006], [4.055, 9.715, 0.497], [6.375, 1.482, 0.152], [2.474, 7.228, 0.268], [6.115, 4.741, 7.016], [7.944, 9.548, 9.878], [4.687, 6.859, 8.657], [7.535, 1.456, 3.195], [8.65, 6.427, 4.219], [1.142, 7.432, 7.902]]}}, "structure_relaxed_by_dft": {"cubic_cell_side_angstrom": 10.677, "positions_angstrom": {"Ge": [[9.448, 3.589, 4.094], [9.628, 4.684, 7.057], [5.226, 10.373, 5.472], [3.615, 8.321, 3.542], [0.002, 5.066, 0.413], [4.843, 10.194, 8.586], [2.329, 1.458, 10.146], [1.968, 3.212, 5.084], [0.082, 7.444, 2.271], [4.842, 4.666, 0.193], [8.087, 7.288, 7.403], [2.951, 6.305, 5.999]], "In": [[9.318, 1.861, 10.313], [7.461, 4.442, 9.436], [6.372, 4.652, 2.82], [0.823, 1.864, 7.726], [6.354, 9.056, 2.256], [4.9, 2.819, 4.978], [2.607, 5.105, 2.898], [7.461, 1.513, 7.5]], "O": [[1.115, 1.748, 5.698], [9.727, 6.331, 1.3], [10.548, 8.993, 1.583], [4.686, 6.455, 6.607], [0.997, 6.021, 10.0], [8.106, 3.923, 7.441], [4.386, 8.277, 1.978], [2.55, 2.897, 9.045], [8.099, 1.512, 1.361], [9.426, 4.162, 10.276], [8.172, 8.913, 7.927], [2.498, 6.014, 7.743], [10.216, 7.395, 3.92], [9.495, 1.16, 7.851], [2.672, 1.155, 1.227], [4.459, 5.073, 1.963], [5.977, 4.77, 4.945], [6.956, 6.843, 3.061], [3.692, 6.68, 4.207], [4.291, 10.092, 6.926], [6.5, 0.043, 8.874], [2.211, 9.136, 0.363], [5.952, 2.605, 3.133], [0.485, 3.354, 3.799], [1.169, 4.299, 1.479], [0.651, 2.142, 10.669], [1.95, 5.077, 5.058], [7.333, 8.404, 0.562], [0.402, 3.925, 7.606], [2.207, 9.322, 3.687], [5.405, 0.108, 1.305], [5.152, 8.848, 4.481], [1.758, 6.905, 2.153], [4.069, 0.892, 9.426], [3.044, 3.087, 3.607], [7.687, 7.481, 5.659], [6.645, 5.131, 0.582], [6.909, 0.027, 5.894], [7.442, 2.358, 9.509], [8.777, 2.053, 4.604], [1.531, 0.369, 8.964], [10.047, 9.867, 5.551], [5.795, 2.587, 6.9], [5.312, 4.364, 8.981], [9.415, 10.445, 10.392], [4.464, 0.819, 4.422], [7.859, 10.073, 3.259], [1.966, 7.776, 6.065], [4.555, 8.658, 9.37], [0.166, 0.739, 2.687], [4.819, 2.904, 0.469], [9.485, 4.893, 5.315], [3.284, 3.185, 6.327], [3.798, 5.992, 10.232], [8.514, 4.514, 2.957], [6.911, 6.291, 8.243], [0.147, 8.671, 8.543], [9.644, 6.385, 7.549]], "Zn": [[10.451, 0.84, 4.568], [9.88, 9.93, 7.543], [1.929, 4.671, 8.93], [1.558, 10.173, 2.014], [0.998, 2.367, 1.981], [0.518, 9.611, 10.12], [0.742, 8.649, 4.95], [4.326, 2.748, 8.21], [7.741, 6.68, 1.143], [4.386, 1.764, 2.129], [8.202, 9.424, 5.074], [9.233, 10.493, 1.762], [5.81, 6.818, 4.939], [4.058, 9.639, 0.478], [6.322, 1.49, 0.196], [2.477, 7.203, 0.282], [6.056, 4.734, 6.944], [7.831, 9.484, 9.772], [4.574, 6.789, 8.578], [7.478, 1.406, 3.198], [8.578, 6.38, 4.162], [1.105, 7.319, 7.878]]}}, "run_times": ["melt and quench on the learned potential PET-MAD-S 1.6 (with VASP's single points, to correct its pressure), 6 runs (98 to 100 atoms): 2,348 to 4,567 s each on 16 vCPUs (AMD EPYC, Intel Xeon).", "r²SCAN+rVV10 relaxation in VASP, 6 runs (98 to 100 atoms): 972 to 3,948 s each on 16 vCPUs (AMD EPYC, Intel Xeon).", "r²SCAN response to a field in VASP, 4 runs (98 to 100 atoms): 2,151 to 4,231 s each on 16 vCPUs (AMD EPYC).", "r²SCAN+rVV10 force constants in VASP, 4 runs (98 to 100 atoms): 1,293 to 2,060 s each on 16 vCPUs (AMD EPYC, Intel Xeon).", "r²SCAN+rVV10 elastic constants in VASP, 6 runs (98 to 100 atoms): 2,435 to 7,978 s each on 16 vCPUs (AMD EPYC, Intel Xeon).", "HSE06 levels in VASP, 4 runs (98 to 100 atoms): 354 to 578 s each on 16 vCPUs (AMD EPYC, Intel Xeon).", "r²SCAN optical spectrum in VASP, 4 runs (98 to 100 atoms): 1,269 to 2,608 s each on 16 vCPUs (AMD EPYC, Intel Xeon).", "r²SCAN response to a field in VASP (again, by damped steps, as the Born charges had missed their sum rule) (100 atoms): 3,443 s on 16 vCPUs (Intel Xeon)."]}